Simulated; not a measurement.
{"formula": "Mg2Pd2Zn15", "space_group": "R-3m", "property": "optical response and colour of a metal", "method": {"name": "r²SCAN", "program": "dft", "known_error": "In our tests on 21 metals, its reflectance near 633 nm missed the measured one by 4 percentage points in the median, but by 19 to 28 in copper, TiN and AuAl₂, and in an earlier test by 38 in VN."}, "notes": ["The spectrum is that of independent particles, without local fields or spin–orbit coupling. The free electrons' damping isn't calculated, but taken as 0.1 eV. The transitions between bands are smeared by 0.1 eV, and their lifetimes, which would smooth peaks and dips, are left out.", "A reflectance is a flat surface's at normal incidence, and the colour is that of its mirror reflection in daylight. They and ε are means over polarisations. The film is free-standing and has that mean ε, and the sunlight is AM1.5G. The sphere is far smaller than the wavelength, and a value for a range is a mean over photon energy.", "The lowest plasmon is taken as the first energy at which ε₁ rises through zero with an ε₂ under 2, or under 5 if that zero is sharp. The strongest peak of energy loss can lie far higher. Over 8 eV ε₁ often grazes zero, so the plasmon can be many eV wide, and another zero could have counted. Its energy hasn't been tested against measurement."], "values": {"unscreened_plasma_energy_of_free_electrons_eV": 4.64, "polarisation_of_plasmon_and_onset": "none, as they are those of the mean ε", "lowest_plasmon_eV": 12.13, "interband_onset_eV": null, "reflectance_percent": {"450 nm": 73, "550 nm": 74, "633 nm": 76, "650 nm": 76}, "permittivity_at_633_nm": {"ε1": -23, "ε2": 28}, "interband_ε2": {"0.5 eV": 132, "0.75 eV": 108, "1 eV": 72, "1.25 eV": 59, "1.5 eV": 46, "2 eV": 26, "3 eV": 12, "5 eV": 3.9}, "plasmonic_quality_−ε1/ε2_at_633_nm": 0.82, "colour_CIELAB": {"L*": 89, "a*": 0, "b*": 1, "C*": 1}, "sunlight_absorbed_by_an_opaque_piece_percent": 24, "daylight_through_a_10_nm_film_percent": 15, "width_of_hyperbolic_range_eV": 0.0, "absorption_of_a_small_sphere_in_water_um2_per_um3": {"400 to 700 nm": 10, "700 to 1350 nm": 2.4}, "mean_interband_ε2_from_800_to_2500_nm": 80}, "structure": {"cell": {"a": 8.806, "c": 12.819}, "sites": [["Mg", "6c", 0, 0, 0.3303], ["Pd", "6c", 0, 0, 0.1102], ["Zn", "9d", 0.5, 0, 0.5], ["Zn", "18f", 0.2943, 0, 0], ["Zn", "18h", 0.1633, 0.8367, 0.4837]], "relaxed_in": "r²SCAN", "starting_structure": "a calculated one from the Alexandria database"}, "ground_state": {"method": "r²SCAN", "program": "dft", "energy_above_hull_meV_per_atom": 69, "magnetic_order": "none"}, "notes_on_the_results": {"notes": ["The free electrons' plasma energy is 4.64 eV (4.6 across c and 4.7 along c). With the transitions between bands, the lowest plasmon lies at 12.13 eV, where the mean ε₁ rises through zero and ε₂, with the free electrons' part, is 0.95.", "The mean ε₂ of the transitions between bands is already over 1 at 0.3 eV, the lowest energy that is looked at, so no onset is given. A clear window, in which it stays under 1 just above the plasmon, is looked for only where the plasmon lies under 5 eV.", "At 633 nm, depending on the polarisation, it reflects 75% across c and 77% along c, a contrast of 2 points.", "The absorption of a small sphere of it in water has no strong, clear peak between 0.5 and 5 eV, but rises to 113 μm² per μm³ by 5 eV. The sphere's plasmon needs ε₁ near −3.5 and a small ε₂."]}, "run_times": {"this_property": ["r²SCAN single point with independent-particle optics (19 atoms, 200 k-points, 217 bands, k·p interpolation between the k-points): 5.8 min on 4 vCPUs (Intel Xeon)."]}}